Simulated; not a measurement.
{"formula": "C6H6As2Cl4N2", "space_group": "P-1", "property": "band gap", "method": {"name": "HSE06, without phonons or spin–orbit coupling, but for the values that name the coupling", "program": "dft", "known_error": ""}, "notes": ["HSE06's band edges were sought on its k-mesh, at points where the ground state's bands lie at or near their edges, and where its own levels pointed to a narrower gap. So a place that symmetry doesn't fix is usually taken from those bands, and is only rough.", "Coordinates of k are in the reciprocal axes of the conventional cell."], "structure": {"cell": {"a": 7.845, "b": 8.098, "c": 10.556, "alpha": 68.22, "beta": 68.71, "gamma": 80.01}, "sites": [["C", "2i", 0.095, 0.2325, 0.1938], ["C", "2i", 0.1191, 0.2222, 0.3207], ["C", "2i", 0.1699, 0.1012, 0.1315], ["C", "2i", 0.2177, 0.0768, 0.387], ["C", "2i", 0.2529, 0.0566, 0.5218], ["C", "2i", 0.2669, 0.9608, 0.2033], ["H", "2i", 0.0163, 0.3442, 0.1427], ["H", "2i", 0.0598, 0.3238, 0.3699], ["H", "2i", 0.1389, 0.1141, 0.5915], ["H", "2i", 0.1534, 0.1083, 0.0325], ["H", "2i", 0.2757, 0.9168, 0.5808], ["H", "2i", 0.3748, 0.1279, 0.4944], ["As", "2i", 0.3068, 0.6893, 0.0725], ["As", "2i", 0.4838, 0.7083, 0.3033], ["N", "2i", 0.2854, 0.9493, 0.3277], ["N", "2i", 0.3655, 0.8181, 0.1617], ["Cl", "2i", 0.0051, 0.6949, 0.1806], ["Cl", "2i", 0.2647, 0.5326, 0.4753], ["Cl", "2i", 0.3036, 0.9075, 0.8691], ["Cl", "2i", 0.3814, 0.5089, 0.8014]], "relaxed_in": "r²SCAN+rVV10", "starting_structure": "a measured one from the Crystallography Open Database"}, "values": {"band_gap_eV": 3.78, "gap_type": "indirect", "valence_top_at": "zone-boundary point k = (0.5, 0.5, 0)", "conduction_bottom_at": "zone-boundary point k = (0.5, 0.5, 0.5)", "least_direct_gap_eV": 3.88, "least_direct_gap_at": "near k = (−0.17, 0.13, 0.3)", "band_gap_with_spin_orbit_eV": 3.78}, "ground_state": {"method": "r²SCAN+rVV10", "program": "dft", "energy_above_hull_meV_per_atom": 206, "band_gap_eV": 3.06, "magnetic_order": "none"}, "notes_on_the_results": {"notes": ["Spin–orbit coupling doesn't change the gap in r²SCAN on this structure, and so is taken not to change HSE06's.", "The remaining notes are on the crystal's structure and ground state.", "Its volume ends 6% smaller than in the measured structure from which it began. The calculation leaves out thermal and zero-point expansion."]}, "run_times": {"this_property": ["HSE06 single point with band energies (40 atoms, 12 k-points, bands at 9 k-points): 61 s on 16 vCPUs (Intel Xeon).", "r²SCAN single point, 2 runs (40 atoms): 13 s (18 k-points) and 21 s (72 k-points) on 16 vCPUs (Intel Xeon).", "r²SCAN single point with band energies, 3 runs (40 atoms, 18 k-points): from 16 s (bands at 30 k-points) to 42 s (bands at 94 k-points) on 16 vCPUs (Intel Xeon), summing to 94 s.", "r²SCAN+SOC single point with band energies (40 atoms, 18 k-points, with a search for the band edges over many further k-points): 25 s on 16 vCPUs (Intel Xeon).", "Together these used 57 vCPU-minutes.", "Of these, the runs added for a study of the band edges with spin–orbit coupling (methods run: r²SCAN, r²SCAN+SOC) used 41 vCPU-minutes.", "A calculation may also rest on runs that weren't added for it."]}}